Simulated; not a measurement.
{"formula": "Ca2InSn2", "space_group": "P4/mbm", "property": "Mössbauer parameters", "of": {"nucleus": "119Sn"}, "method": {"name": "r²SCAN", "program": "dft", "known_error": "In our tests its isomer shifts missed 27 measured ones by 0.12 mm/s on average, and its splittings were typically a quarter off, and too large for tin(II)."}, "notes": ["The parameters are for atoms at rest. Velocities are for the γ ray of 23.87 keV. The splitting has the sign of eQVzz, for the excited level's tabulated quadrupole moment Q of −132 mb (Stone, IAEA, INDC(NDS)-0833, 2021).", "The isomer shift is against CaSnO₃ or SnO₂, from the density at the nucleus by a straight line that is fitted to the measured shifts of 27 sites. How well it ranks similar crystals hasn't been tested.", "Spin–orbit coupling is left out, which can move the gradients at and beside In and Sn. In our tests it moved some heavy elements' by next to nothing, and Bi's in Bi₂Se₃ by over half."], "structure": {"cell": {"a": 7.744, "c": 4.783}, "sites": [["Ca", "4g", 0.171, 0.671, 0], ["In", "2b", 0, 0, 0.5], ["Sn", "4h", 0.3682, 0.8682, 0.5]], "relaxed_in": "r²SCAN", "starting_structure": "a calculated one from the Alexandria database"}, "values": {"sites": {"Sn": {"isomer_shift_mm_per_s": 2.1, "quadrupole_splitting_mm_per_s": 1.98, "Vzz_1e21_V_per_m2": -23.8, "asymmetry": 0.1, "Vzz_axis": "along c"}}}, "ground_state": {"method": "r²SCAN", "program": "dft", "energy_above_hull_meV_per_atom": 54, "magnetic_order": "none"}, "notes_on_the_results": {"notes": ["By Löwdin's projections, Sn's valence shell holds 1.39 s and 3.03 p electrons, of which the p orbital along the axis of Vzz holds 1.28 electrons, and the two across it 0.88 each on average. These counts move charge from anions to cations, so they compare only between sites with like neighbours, and to about 0.03 electron. In our tests such counts followed large changes of a gradient, but not always those of about 10%. In a few test crystals an s electron was worth about +3.6 mm/s of shift, and a p electron −0.4.", "The remaining notes are on the crystal's structure and ground state.", "Another structure of this formula, one from Alexandria in space group P4/mnc, lies 12 meV per atom below the crystal."]}, "run_times": {"this_property": ["r²SCAN single point with electric field gradients, 2 runs (10 atoms): 11 s (648 k-points) and 16 s (1,408 k-points) on 16 vCPUs (AMD EPYC).", "r²SCAN single point (10 atoms, 300 k-points): 27 s on 4 vCPUs (AMD EPYC).", "Together these used 9.0 vCPU-minutes."]}}